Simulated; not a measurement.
{"formula": "Cs2LiCl3", "space_group": "C2/c", "property": "spin–orbit splittings at the band edges", "method": {"name": "r²SCAN with spin–orbit coupling", "program": "dft", "known_error": "In our tests on 11 semiconductors with no atom heavier than tellurium, r²SCAN's split-off energies were typically 5% under the measured ones (in Carrier and Wei, arXiv:cond-mat/0403409), while its gaps are usually too narrow, and its spin splittings have had only one test against measurement (Sakano et al., arXiv:1205.3005)."}, "notes": ["The bands, and so the gap, were made self-consistent with spin–orbit coupling, with no atom moved.", "The crystal has an inversion, which with time reversal keeps every level twofold, so no band's spins are split.", "Coordinates of k are in the reciprocal axes of the conventional cell.", "The remaining notes are on the crystal's structure and ground state.", "The gap of a halide in r²SCAN+rVV10 is typically 25 to 35% too narrow, by our tests."], "structure": {"cell": {"a": 7.016, "b": 13.767, "c": 16.191, "beta": 93.06}, "sites": [["Cs", "8f", 0.2153, 0.1928, 0.3427], ["Cs", "8f", 0.2531, 0.1077, 0.9281], ["Li", "8f", 0.2372, 0.4891, 0.3337], ["Cl", "4e", 0, 0.4084, 0.25], ["Cl", "4e", 0, 0.978, 0.25], ["Cl", "8f", 0.2033, 0.3446, 0.863], ["Cl", "8f", 0.2367, 0.1006, 0.5421]], "relaxed_in": "r²SCAN+rVV10", "starting_structure": "a calculated one from the Alexandria database"}, "values": {"r²SCAN_gap_without_the_coupling_eV": 5.82, "r²SCAN_gap_with_the_coupling_eV": 5.81, "valence_top_at": "near k = (0, 0.5, 0)", "conduction_bottom_at": "Γ", "valence_spin_splitting_meV": 0, "valence_spin_splitting_coefficient_α_eV_Å": 0, "conduction_spin_splitting_meV": 0, "conduction_spin_splitting_coefficient_α_eV_Å": 0}, "ground_state": {"method": "r²SCAN+rVV10", "program": "dft", "energy_above_hull_meV_per_atom": 9, "magnetic_order": "none"}, "notes_on_the_results": {"notes": ["Without the coupling, neither edge is a threefold level that lies clear of the other bands, so no split-off energy is given."]}, "run_times": {"this_property": ["r²SCAN single point (24 atoms, 16 k-points): 9 s on 4 vCPUs (AMD EPYC).", "r²SCAN single point (24 atoms, 75 k-points): 7 s on 16 vCPUs (AMD EPYC).", "r²SCAN single point with band energies, 2 runs (24 atoms, 16 k-points): 6 s (bands at 10 k-points) and 8 s (bands at 39 k-points) on 16 vCPUs (AMD EPYC).", "r²SCAN+SOC single point with band energies (24 atoms, 16 k-points, with a search for the band edges over many further k-points): 14 s on 16 vCPUs (AMD EPYC).", "Together these used 9.9 vCPU-minutes."]}}